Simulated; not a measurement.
{"formula": "Ni8Pt3Ga", "space_group": "Cm", "property": "electric field gradients and quadrupole couplings", "method": {"name": "r²SCAN", "program": "our DFT code", "known_error": "These runs use our DFT code's usual PAW data, as the ground state did."}, "notes": ["The gradients are for atoms at rest. Vzz is the tensor's principal value of largest size. A coupling is the size of eQVzz/h, for the isotope's tabulated quadrupole moment Q (Stone, IAEA, INDC(NDS)-0833, 2021). A site's number counts its element's sites in the structure's order.", "Spin–orbit coupling is left out, which can move the gradients at and beside Pt. In our tests it moved some heavy elements' by next to nothing, and Bi's in Bi₂Se₃ by over half.", "The gradients are those of the magnetic state, whose order, uneven filling of the orbitals or slight distortion can give a site a gradient or an asymmetry that the structure's symmetry forbids. Where it makes a site's atoms differ, the largest is given. An NQR line leaves out the hyperfine field of that order, which would split it.", "The remaining notes are on the crystal's structure and ground state.", "r²SCAN can give a metal moments that are too large, or that the real one lacks, and can choose the wrong order."], "caution": "Some of these results are doubtful; see the notes after them.", "structure": {"cell": {"a": 13.402, "b": 2.669, "c": 8.734, "beta": 110.98}, "sites": [["Ni", "2a", 0, 0, 0], ["Ni", "2a", -0.0001, 0, 0.5134], ["Ni", "2a", 0.1609, 0, 0.4226], ["Ni", "2a", 0.1652, 0, 0.9333], ["Ni", "2a", 0.3392, 0, 0.8539], ["Ni", "2a", 0.4985, 0, 0.764], ["Ni", "2a", 0.6604, 0, 0.1641], ["Ni", "2a", 0.8248, 0, 0.0817], ["Pt", "2a", 0.3258, 0, 0.3467], ["Pt", "2a", 0.4953, 0, 0.2465], ["Pt", "2a", 0.6667, 0, 0.6831], ["Ga", "2a", 0.8367, 0, 0.6069]], "relaxed_in": "r²SCAN", "starting_structure": "a calculated one from the Alexandria database"}, "values": {"sites": {"Ni1": {"Vzz_1e21_V_per_m2": -0.84, "asymmetry": 0.52, "isotope": "61Ni", "quadrupole_coupling_size_MHz": 3.3, "highest_NQR_line_MHz": 1.72}, "Ni2": {"Vzz_1e21_V_per_m2": -1.1, "asymmetry": 0.36, "isotope": "61Ni", "quadrupole_coupling_size_MHz": 4.29, "highest_NQR_line_MHz": 2.19}, "Ni3": {"Vzz_1e21_V_per_m2": -2.7, "asymmetry": 0.38, "isotope": "61Ni", "quadrupole_coupling_size_MHz": 10.6, "highest_NQR_line_MHz": 5.41}, "Ni4": {"Vzz_1e21_V_per_m2": 1.58, "asymmetry": 0.16, "isotope": "61Ni", "quadrupole_coupling_size_MHz": 6.19, "highest_NQR_line_MHz": 3.11}, "Ni5": {"Vzz_1e21_V_per_m2": -2.92, "asymmetry": 0.49, "isotope": "61Ni", "quadrupole_coupling_size_MHz": 11.4, "highest_NQR_line_MHz": 5.94}, "Ni6": {"Vzz_1e21_V_per_m2": -2.12, "asymmetry": 0.79, "isotope": "61Ni", "quadrupole_coupling_size_MHz": 8.31, "highest_NQR_line_MHz": 4.56}, "Ni7": {"Vzz_1e21_V_per_m2": -1.16, "asymmetry": 0.37, "isotope": "61Ni", "quadrupole_coupling_size_MHz": 4.56, "highest_NQR_line_MHz": 2.33}, "Ni8": {"Vzz_1e21_V_per_m2": 1.71, "asymmetry": 0.25, "isotope": "61Ni", "quadrupole_coupling_size_MHz": 6.69, "highest_NQR_line_MHz": 3.38}, "Pt1": {"Vzz_1e21_V_per_m2": 11.4, "asymmetry": 0.69, "Vzz_axis": "at 79° to its shortest bond (to Ni)"}, "Pt2": {"Vzz_1e21_V_per_m2": 7.05, "asymmetry": 0.83, "Vzz_axis": "at 43° to its shortest bond (to Ni)"}, "Pt3": {"Vzz_1e21_V_per_m2": -7.2, "asymmetry": 0.21, "Vzz_axis": "along b (towards a neighbouring Pt)"}, "Ga": {"Vzz_1e21_V_per_m2": 4.33, "asymmetry": 0.53, "isotope": "69Ga", "quadrupole_coupling_size_MHz": 17.9, "highest_NQR_line_MHz": 9.36}}}, "ground_state": {"method": "r²SCAN", "program": "our DFT code", "energy_above_hull_meV_per_atom": 67, "magnetic_order": "ferromagnetic"}, "notes_on_the_results": {"notes": ["At Pt2, a coarser mesh of k-points changes the gradient by 8%.", "At Pt3, a coarser mesh of k-points changes the gradient by 7%.", "By Löwdin's projections in our DFT code, Pt1's d orbitals hold 9.04 electrons, and dxy + dx²−y² − (dxz + dyz)/2 − dz² is −0.02, with z along the axis of Vzz; Pt2's d orbitals hold 9.05 electrons, and dxy + dx²−y² − (dxz + dyz)/2 − dz² is −0.04, with z along the axis of Vzz; Pt3's d orbitals hold 9.03 electrons, and dxy + dx²−y² − (dxz + dyz)/2 − dz² is +0.05, with z along the axis of Vzz. These counts move charge from anions to cations, so they compare only between sites with like neighbours, and to about 0.03 electron. A positive imbalance makes Vzz more positive, but uneven p orbitals, which aren't counted, often outweigh it.", "The gradient at Pt1, Pt2 and Pt3 is what is left of large parts that cancel.", "The gradient at Ni1, Ni2, Ni3, Ni4, Ni5, Ni6, Ni7 and Ni8 is less sure than the known error says. In our repeats of gradients over 0.3 × 10²¹ V/m² that passed our other checks, our DFT code's and VASP's sizes differed by over a quarter at 17 of 48 sites of Ni, against 4% of the sites of most other elements.", "At Ni1, Ni2, Ni3, Ni4, Ni5, Ni6, Ni7, Ni8 and Ga, a coarser mesh of k-points may change the gradient by up to a quarter, or by 0.04 × 10²¹ V/m² where it is small.", "We haven't compared a gradient at Pt1, Pt2 and Pt3 with measurement, so the known error doesn't cover it.", "Where the asymmetry is near 1, Vzz's sign and axis say little."]}, "run_times": {"this_property": ["Our DFT code, r²SCAN single point with electric field gradients (12 atoms, 1,344 k-points, spin-polarised): 3.7 min on 16 vCPUs (Intel Xeon).", "Our DFT code, r²SCAN single point with electric field gradients on a coarser k-mesh as a check (12 atoms, 756 k-points, spin-polarised): 4.1 min on 16 vCPUs (Intel Xeon).", "Our DFT code, r²SCAN single point (12 atoms, 756 k-points, spin-polarised): 9.2 min on 16 vCPUs (Intel Xeon).", "Together these used 4.5 vCPU-hours."]}}